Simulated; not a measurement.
{"formula": "BeCN2", "space_group": "I-4m2", "property": "refractive index and optical absorption", "method": {"name": "r²SCAN by independent particles, moved to HSE06's gap, without excitons, local fields, phonons or spin–orbit coupling", "program": "dft", "known_error": "In our tests on 54 crystals with direct gaps over 1.2 eV, it missed the refractive index measured below the gap by 3% on average, while Abbe numbers were about a quarter too high, and absorption near the edge was often only half the measured."}, "notes": ["Local fields, which are strong in a molecule or a molecular ion, would lower the index most along its bonds, and can halve the birefringence.", "Coordinates of k are in the reciprocal axes of the conventional cell.", "The remaining notes are on the crystal's structure and ground state.", "The gap in r²SCAN is typically 20 to 30% too narrow, by our tests."], "caution": "The crystal's structure or ground state is in some doubt; see the notes after the results.", "values": {"refractive_index_at_long_wavelengths": 1.89, "electronic_permittivity": 3.69, "refractive_index_at_589_nm": 1.92, "refractive_index_at_589_nm_by_polarisation": {"across c": 1.64, "along c": 2.47}, "birefringence_at_long_wavelengths": 0.771, "birefringence_at_589_nm": 0.826, "abbe_number": 42, "onset_of_direct_absorption_at_1_per_μm_eV": 6.03, "onset_above_band_gap_eV": 1.02, "onset_of_direct_absorption_at_10_per_μm_eV": 6.56, "direct_absorption_at_589_nm_per_μm": 0, "efficiency_of_an_ideal_solar_cell_0.5_μm_thick_by_direct_absorption_percent": 0.0}, "structure": {"cell": {"a": 2.97, "c": 8.571}, "sites": [["Be", "2a", 0, 0, 0], ["C", "2c", 0, 0.5, 0.25], ["N", "4f", 0, 0.5, 0.1076]], "relaxed_in": "r²SCAN", "starting_structure": "a calculated one from the Alexandria database"}, "ground_state": {"method": "r²SCAN", "program": "dft", "energy_above_hull_meV_per_atom": 57, "magnetic_order": "none"}, "notes_on_the_results": {"notes": ["Every transition is moved up by 0.92 eV, which makes the least direct gap 5.51 eV, as in HSE06. The band gap in HSE06 is 5.01 eV, and without phonons nothing is absorbed between the two.", "The transition across r²SCAN's least direct gap, at a point near k = (0.32, 0, 1), is weak: its Kane energy 2|p|²/m is 0.02 eV, as a mean over polarisations (0.04 across c and 0.00 along c). The first transition at that point whose mean Kane energy is 1 eV or more lies 1.60 eV higher.", "Direct absorption that is under 1 per μm, but can still matter in a thick piece, begins at the least direct gap of 5.51 eV.", "Some polarisation reaches 1 per μm at 5.88 eV, and at 6.34 eV all of them do, a spread of 0.46 eV. By axis, it is first reached at 6.34 eV across c and 5.88 eV along c.", "Up to 13 eV, the mean ε₂, smoothed, has peaks of 6.6 at 7.1 eV, 7.7 at 8.6 eV and 2.6 at 11.3 eV.", "The mean indices, the absorption, its onsets and the efficiency are from n and k averaged over the three principal polarisations, whose permittivities are the eigenvalues of the complex tensor. The electronic permittivity is the mean of those eigenvalues in the static limit, and so needn't be the mean index squared.", "The onsets share the error of HSE06's gap. In our tests on crystals other than halides to which it gave 4 to 6 eV, HSE06 missed 14 measured band gaps by 0.4 eV on average, nearly always too narrow, and 28 edges of absorption by as much, either way.", "The remaining notes are on the crystal's structure and ground state.", "The crystal lies 57 meV per atom above another structure of this formula, one from our own calculations in space group Cmc2_1."]}, "run_times": {"this_property": ["HSE06 single point with band energies (4 atoms, 147 k-points, bands at 4 k-points): 7 s on 16 vCPUs (AMD EPYC).", "r²SCAN single point with independent-particle optics, 2 runs (4 atoms, 400 k-points): 4 s (1 k-point for the optics, 8 empty bands) and 11 s (11 empty bands) on 4 vCPUs (AMD EPYC).", "Together these used 2.9 vCPU-minutes."]}}